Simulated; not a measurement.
{"formula": "La4Co", "space_group": "I4_1/amd", "property": "Bader charges", "method": {"name": "r²SCAN, with Bader's analysis of the density", "program": "our DFT code", "known_error": "In our tests on over 100 crystals, our DFT code's and VASP's mean charges of an element differed by 0.01 e in the median, and by about 0.3 e at most, in perchlorates, where our DFT code's match a calculation with all the electrons."}, "notes": ["A Bader charge is not an oxidation state: in a salt it's usually smaller, and in an alloy it also counts how the atoms share the space.", "Our own script averages the atoms' charges, and gives any maximum of the density on a bond between two like atoms of a non-metal or metalloid to those atoms.", "Electrons between the atoms, as in an electride, count as an atom's unless the density has a maximum there."], "values": {"mean_charges_e": {"La": 0.41, "Co": -1.65}, "mean_basin_volumes_Å3": {"La": 35.1, "Co": 24.2}}, "structure": {"origin_choice": 2, "cell": {"a": 8.68, "c": 8.733}, "sites": [["La", "16h", 0, 0.0375, 0.2086], ["Co", "4a", 0, 0.75, 0.125]], "relaxed_in": "r²SCAN", "starting_structure": "a calculated one from the Alexandria database"}, "ground_state": {"method": "r²SCAN", "program": "our DFT code", "energy_above_hull_meV_per_atom": 0, "magnetic_order": "none"}, "run_times": {"this_property": ["Our DFT code, r²SCAN single point with Bader charges (10 atoms, 256 k-points): 36 s on 4 vCPUs (AMD EPYC)."]}}